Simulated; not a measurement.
{"fragment": "CH3C(CH3)O", "formula": "C3H6O", "face": "Co(0001)", "about": "Part of a network of reactions for the thermal atomic layer deposition of Co on itself. The slab was cut from the crystal at rev-vdW-DF2's lattice (a = 2.478, c = 4.003 Å), and is 6.0 Å thick, with its lowest 50% of atoms held. It's a magnet in rev-vdW-DF2, with up to 1.7 μB on an atom, and the learned potentials that proposed its structures take no spin. In rev-vdW-DF2's tests of this slab with Cl, CO and an adatom, a finer k-mesh than the energies' moved an energy of adsorption by up to 0.02 eV (1.2%), a wider cell (where the site was the same) by 0.01 eV (0.7%), and more held layers by 0.02 eV (0.9%), where the percentages are of those energies' mean size. r²SCAN+rVV10 makes the clean slab a stronger magnet than rev-vdW-DF2 does (1.80 μB an atom against 1.67), and can stand apart on it: counted from CH₄ and H₂, it puts a C atom 0.67 eV higher, against at most 0.13 on the pure metals without spin.", "method": "Plane-wave PAW DFT. rev-vdW-DF2 made the structures and vibrations, from starts that learned potentials proposed, and r²SCAN+rVV10, optB88-vdW and RPBE are single points on those structures. optB88-vdW is close kin to rev-vdW-DF2, so their agreement shows little, and RPBE has no dispersion, so it binds large fragments too weakly. A star marks what is adsorbed. Each fragment is alone in its cell on a clean face, where a film that grows is crowded and rough. Energies are electronic, with no zero-point energy unless they say so. The slab is Co64, with its lowest 32 atoms held, in a cell of 0.85 nm² by 22.5 Å, with a dipole correction. Its k-mesh is 2×2 shifted for structures and 3×3 shifted for energies, which are extrapolated from a Gaussian smearing of 0.2 eV. Each energy had a search for lower electronic states. rev-vdW-DF2's also tested for a magnet, and the other methods have spin only where it found one. Free molecules and solids were relaxed in rev-vdW-DF2 too, in cells and meshes of their own, and each method has one cutoff for them and the slab. Atoms count as bonded within 1.22 times the sum of their covalent radii plus 0.1 Å, and hollows of different stacking aren't told apart. Wavenumbers are with the slab held still, so by the reduced mass the stretch of a bond to one of its atoms is too low, by up to about half where that atom is much the lighter.", "search": "The learned potential PET-MAD relaxed 112 starts, which were made by docking it at random sites. It then tried 64 changes to the lowest. Another learned potential relaxed 144 more starts. DFT relaxed 5 of the proposed structures.", "known_errors": ["Against 9 binding energies of H, O and small molecules on Ru, Rh and Ir, derived from measurements, the mean absolute error was 0.33 eV (29% of the mean size) in rev-vdW-DF2, 0.49 (43%) in r²SCAN+rVV10, 0.33 (29%) in optB88-vdW and 0.29 (25%) in RPBE. In rev-vdW-DF2, all of them were too strong. RPBE's error is mostly that of NH₃ and two alkanes, which it binds too weakly or not at all. In rev-vdW-DF2, 7 differences between them of over 0.2 eV (0.61 on average) were 25% off, and 100% had the right sign. So rev-vdW-DF2 missed our pass mark (0.2 eV and 25%, with differences under 50% off and 85% right in sign). Trends between faces are barely tested. No measured case had a halogen, a precursor or a large ligand, or was on Mo or a compound.", "A random 75 early fragments were searched again, about three times as hard and from another seed. In rev-vdW-DF2 that found a state over 0.1 eV lower (3% of a mean formation energy) in 6 of them, by at most 0.8 eV. The larger ones among them had had about 50 to 65 starts on PET-MAD, where later ones have 112."], "first_starts_that_became_something_else_on_PET-MAD": {"CH3C(CH2)O* + H*": 1}, "adsorption_energy_eV": {"reaction": "CH3C(CH3)O(g) → CH3C(CH3)O*", "rev-vdW-DF2": -0.92, "r²SCAN+rVV10": -1.22, "optB88-vdW": -0.93, "RPBE": 0.34, "range": "1.56 eV, 183% of their mean size (0.30 eV without RPBE)", "signs": "differ, but only by RPBE's"}, "formation_energy_eV": {"reaction": "3 CH4(g) + H2O(g) → CH3C(CH3)O* + 4 H2(g)", "rev-vdW-DF2": 1.95, "r²SCAN+rVV10": 2.01, "optB88-vdW": 1.88, "RPBE": 3.52, "range": "1.64 eV, 70% of their mean size (0.13 eV without RPBE)", "signs": "agree"}, "desorption": {"about": "Whole, by detailed balance with an ideal gas, assuming that every collision sticks with no barrier, on 15 sites a nm². It may react sooner. The adsorbate's atoms vibrate harmonically on a rigid slab, with imaginary modes and those under 50 cm⁻¹ raised to that, which understates the entropy of what is loosely bound.", "°C": [200, 300, 400], "rev-vdW-DF2_zero_point_change_on_adsorbing_eV": 0.02, "free_energy_of_adsorption_at_10_Pa_eV": {"rev-vdW-DF2": [0.47, 0.75, 1.03], "r²SCAN+rVV10": [0.17, 0.45, 0.73], "optB88-vdW": [0.45, 0.74, 1.02]}, "log10_rate_constant_per_s": {"rev-vdW-DF2": [9.0, 10.6, 11.7], "r²SCAN+rVV10": [5.8, 7.9, 9.4], "optB88-vdW": [8.8, 10.5, 11.6], "range": [3.2, 2.7, 2.3]}, "unbound_at_this_structure_or_too_weakly_bound_for_a_rate_in": ["RPBE"]}, "in_rev-vdW-DF2": {"bonded": "C to 1 Co; O to 3 Co", "bonds_to_the_slab_Å": {"C5–Co(s)": [2.01], "O10–Co(s)": [2.02, 2.02, 2.05]}, "own_bonds_Å": {"C1–C5": 1.51, "C5–C6": 1.51, "C5–O10": 1.38}, "bader_charge_e": -0.53, "bader_charges_e": {"C1": 0.02, "C5": 0.4, "C6": 0.02, "O10": -1.06}, "work_function_eV": {"clean": 5.21, "with_it": 4.34}, "d_band_centre_of_the_bonded_atoms_when_clean_eV": -1.39, "moment_of_the_cell_μB": {"clean": 106.89, "with_it": 106.33}, "largest_move_of_a_slab_atom_Å": 0.14, "wavenumbers_cm-1": "76 110 140 203 213 235 248 279 395 460 496 750 903 943 945 1032 1179 1184 1341 1350 1383 1404 1405 1425 2873 2875 2923 2926 3015 3018", "poses_and_their_eV_above_it_on_the_structures_mesh": [["C to 1 Co; O to 3 Co", 0.0], ["C to 1 Co; O to 3 Co", 0.04]], "structure_Å": "C1 0.00 0.00 2.86; H2 0.90 -0.32 2.30; H3 0.08 1.08 3.07; H4 0.00 -0.55 3.82; C5 -1.27 -0.31 2.11; C6 -2.53 0.00 2.87; H7 -2.61 1.08 3.09; H8 -2.53 -0.55 3.83; H9 -3.44 -0.31 2.32; O10 -1.27 -1.53 1.46; Co(s) -1.28 0.03 0.13; Co(s) -2.57 -2.19 0.05; Co(s) 0.02 -2.20 0.06"}, "run_times": ["a search for a fragment's poses with the learned potential PET-MAD (74 atoms): 565 s on 16 vCPUs (Intel Xeon).", "relaxations with a learned potential, and not DFT (74 atoms): 20 s on one shared H100.", "rev-vdW-DF2 relaxation of a slab, 6 runs (64 to 74 atoms): 82 to 627 s each on 16 vCPUs (AMD EPYC, Intel Xeon).", "rev-vdW-DF2 single point on a slab, with a search for lower electronic states, 3 runs (64 to 74 atoms): 138 to 609 s each on 16 vCPUs (Intel Xeon).", "r²SCAN+rVV10 single point on a slab, with a search for lower electronic states, 2 runs (64 to 74 atoms): 241 to 573 s each on 16 vCPUs (AMD EPYC, Intel Xeon).", "optB88-vdW single point on a slab, with a search for lower electronic states, 2 runs (64 to 74 atoms): 277 to 770 s each on 16 vCPUs (Intel Xeon).", "RPBE single point on a slab, with a search for lower electronic states, 2 runs (64 to 74 atoms): 124 to 411 s each on 16 vCPUs (AMD EPYC, Intel Xeon).", "rev-vdW-DF2 force constants of an adsorbate by finite differences in the DFT code, 2 runs (74 atoms): 544 to 1,108 s each on 16 vCPUs (AMD EPYC)."]}